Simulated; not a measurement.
{"material": "WS₂ on SnSe", "family": "stacked monolayers of unlike semiconductors", "design": {"first": "SnSe", "second": "WS2"}, "what": "The band offsets of one monolayer on another. The barrier for an electron is the second sheet's conduction edge less the first's, and for a hole the first's valence edge less the second's. Where a sheet's two faces are of different elements, the one named last faces the other sheet. A polar sheet's free structure may be given either way up. No sheet's stability was tested. Structures are Cartesian, in Å.", "method": "Each free sheet is relaxed in r²SCAN+rVV10 within its structure type, after a rough relaxation in PBEsol. Its band edges against the vacuum are HSE06's, with r²SCAN's shift by spin–orbit coupling. A slightly strained common cell, relaxed in r²SCAN+rVV10, adds the dipole that joining makes. It stands for a twisted or incommensurate stack, on which the spacing and binding depend. The sheets' mixing of states and screening of each other are left out, as are excitons, and an alloy is one ordered cell. All is in VASP, without spin polarisation.", "check_against_measurements": {"summary": "No barrier for electrons was scored against a measurement in this family. Five between dichalcogenides of Mo, W or Pt were missed by 0.07 eV on average (Baranowski 2017, Li 2021, Catanzaro 2023, Zhao 2024, Zhang 2025). The one that was found for another sheet, from MoS₂ into BN, is converted from two measurements for holes that disagree (Xing 2020, Huberich 2026), and the calculation is 1.3 eV under their mean. The barrier for holes failed its check, mostly through doubtful measurements that it missed by up to 2.8 eV, as from WSe₂ into SnS₂ (Zribi 2019). It was 0.4 to 0.5 eV too small into BN from three dichalcogenides (Ulstrup 2019, Sushko 2020, Magorrian 2022), and 0.4 too large from MoSe₂ into PbI₂ (Xiao 2020). From WS₂ into GaS it is 0.97 eV, against 0.58 for stoichiometric GaS and 0.92 for a sulphur-poor film (Lu 2021). The least change below is a guess from those misses. No binding energy was checked.", "properties": {"barrier for electrons": {"bar": "unchecked", "least_change_taken_as_resolved": "0.6 eV"}}, "failed": {"barrier for holes": "an error in a change of 1.12 eV, against a bar of 0.35 and 1.07 for predicting no change, mostly through three doubtful measurements among nine"}}, "caution": "Some of these results are doubtful; see the notes after them.", "first": {"name": "SnSe", "formula": "SnSe", "structure_type": "puckered, like black phosphorus", "edges_against_the_facing_vacuum_eV": {"r2SCAN": {"valence": -4.606, "conduction": -3.235}, "HSE06": {"valence": -4.74, "conduction": -3.15}, "HSE06_with_spin_orbit_shift": {"valence": -4.735, "conduction": -3.224}}, "edges_in_this_cell's_zone": ["0.56 Å⁻¹ from Γ", "0.63 Å⁻¹ from Γ"], "gap_eV": 1.51, "least_direct_gap_eV": 1.711, "vacuum_rise_from_far_to_facing_side_eV": -0.0, "before_relaxing": {"symbols": ["Sn", "Se", "Sn", "Se"], "cell": [[4.2735, 0.0, 0.0], [0.0, 4.7138, 0.0], [0.0, 0.0, 16.7454]], "positions": [[0.0, 0.188552, 9.7454], [2.13675, 2.168348, 9.7454], [2.13675, 2.545452, 7.0], [0.0, -0.188552, 7.0]]}, "relaxed": {"symbols": ["Sn", "Se", "Sn", "Se"], "cell": [[4.174051, 0.0, 0.0], [0.0, 4.486078, 0.0], [0.0, 0.0, 16.911539]], "positions": [[0.0, 0.180593, 9.911539], [2.087026, 2.062446, 9.670984], [2.087026, 2.423632, 7.0], [0.0, 4.305485, 7.240555]]}}, "second": {"name": "WS2", "formula": "WS2", "structure_type": "trigonal prisms, like MoS₂", "edges_against_the_facing_vacuum_eV": {"r2SCAN": {"valence": -5.894, "conduction": -3.929}, "HSE06": {"valence": -6.093, "conduction": -3.777}, "HSE06_with_spin_orbit_shift": {"valence": -5.878, "conduction": -3.834}}, "edges_in_this_cell's_zone": ["K", "K"], "gap_eV": 2.044, "least_direct_gap_eV": 2.044, "vacuum_rise_from_far_to_facing_side_eV": -0.0, "before_relaxing": {"symbols": ["S", "W", "S"], "cell": [[3.1702, 0.0, 0.0], [-1.5851, 2.745474, 0.0], [0.0, 0.0, 17.166287]], "positions": [[0.0, 1.830316, 7.0], [0.0, 0.0, 8.583144], [0.0, 1.830316, 10.166287]]}, "relaxed": {"symbols": ["S", "W", "S"], "cell": [[3.173337, 0.0, 0.0], [-1.586668, 2.74819, 0.0], [0.0, 0.0, 17.126216]], "positions": [[-0.0, 1.832127, 7.0], [-0.0, 0.0, 8.563108], [-0.0, 1.832127, 10.126216]]}}, "alignment": "type II, with electrons in WS₂ and holes in SnSe, 0.96 eV apart", "barriers_from_first_into_second_eV": {"electron": -0.548, "hole": 1.082}, "stack": {"principal_strains": [[0.0075, -0.0124], [0.0128, -0.0073]], "spacing_A": 3.336, "rigid_binding_meV_per_A2": 20.09, "rise_of_second_sheet_by_the_dipole_eV": 0.062, "before_relaxing": {"symbols": ["Sn", "Se", "Sn", "Se", "Sn", "Se", "Sn", "Se", "Sn", "Se", "Sn", "Se", "Sn", "Se", "Sn", "Se", "Sn", "Se", "Sn", "Se", "Sn", "Se", "Sn", "Se", "Sn", "Se", "Sn", "Se", "Sn", "Se", "Sn", "Se", "S", "W", "S", "S", "W", "S", "S", "W", "S", "S", "W", "S", "S", "W", "S", "S", "W", "S", "S", "W", "S", "S", "W", "S", "S", "W", "S", "S", "W", "S", "S", "W", "S", "S", "W", "S", "S", "W", "S", "S", "W", "S", "S", "W", "S", "S", "W", "S", "S", "W", "S"], "cell": [[8.372015, 0.0, 0.0], [-0.300706, 17.804346, 0.0], [0.0, 0.0, 23.916755]], "positions": [[-0.003026, 0.179184, 9.911539], [2.058442, 2.046359, 9.670984], [2.05239, 2.404728, 7.0], [-0.07215, 4.271902, 7.240555], [-0.078203, 4.630271, 9.911539], [1.983266, 6.497445, 9.670984], [1.977213, 6.855814, 7.0], [-0.147327, 8.722989, 7.240555], [-0.153379, 9.081357, 9.911539], [1.90809, 10.948532, 9.670984], [1.902037, 11.3069, 7.0], [-0.222503, 13.174075, 7.240555], [-0.228556, 13.532444, 9.911539], [1.832913, 15.399618, 9.670984], [1.82686, 15.757987, 7.0], [-0.29768, 17.625161, 7.240555], [4.182981, 0.179184, 9.911539], [6.24445, 2.046359, 9.670984], [6.238398, 2.404728, 7.0], [4.113858, 4.271902, 7.240555], [4.107805, 4.630271, 9.911539], [6.169274, 6.497445, 9.670984], [6.163221, 6.855814, 7.0], [4.038681, 8.722989, 7.240555], [4.032628, 9.081357, 9.911539], [6.094097, 10.948532, 9.670984], [6.088045, 11.3069, 7.0], [3.963505, 13.174075, 7.240555], [3.957452, 13.532444, 9.911539], [6.018921, 15.399618, 9.670984], [6.012868, 15.757987, 7.0], [3.888328, 17.625161, 7.240555], [5.327182, 14.134192, 16.916755], [5.954329, 15.879717, 15.353647], [5.327182, 14.134192, 13.790539], [5.872719, 10.992249, 16.916755], [6.499867, 12.737773, 15.353647], [5.872719, 10.992249, 13.790539], [6.418256, 7.850306, 16.916755], [7.045404, 9.59583, 15.353647], [6.418256, 7.850306, 13.790539], [6.963794, 4.708362, 16.916755], [7.590941, 6.453887, 15.353647], [6.963794, 4.708362, 13.790539], [7.509331, 1.566419, 16.916755], [8.136478, 3.311943, 15.353647], [7.509331, 1.566419, 13.790539], [2.354664, 15.181507, 16.916755], [2.981812, 16.927031, 15.353647], [2.354664, 15.181507, 13.790539], [2.900201, 12.039563, 16.916755], [3.527349, 13.785088, 15.353647], [2.900201, 12.039563, 13.790539], [3.445739, 8.89762, 16.916755], [4.072886, 10.643145, 15.353647], [3.445739, 8.89762, 13.790539], [3.991276, 5.755677, 16.916755], [4.618423, 7.501201, 15.353647], [3.991276, 5.755677, 13.790539], [4.536813, 2.613733, 16.916755], [5.163961, 4.359258, 15.353647], [4.536813, 2.613733, 13.790539], [4.781645, 17.276136, 16.916755], [5.709498, 1.217314, 15.353647], [4.781645, 17.276136, 13.790539], [8.299699, 13.086878, 16.916755], [0.554831, 14.832402, 15.353647], [8.299699, 13.086878, 13.790539], [0.473221, 9.944934, 16.916755], [1.100369, 11.690459, 15.353647], [0.473221, 9.944934, 13.790539], [1.018758, 6.802991, 16.916755], [1.645906, 8.548516, 15.353647], [1.018758, 6.802991, 13.790539], [1.564296, 3.661048, 16.916755], [2.191443, 5.406572, 15.353647], [1.564296, 3.661048, 13.790539], [2.109833, 0.519104, 16.916755], [2.73698, 2.264629, 15.353647], [2.109833, 0.519104, 13.790539], [7.754162, 16.228821, 16.916755], [0.31, 0.17, 15.353647], [7.754162, 16.228821, 13.790539]]}, "relaxed": {"symbols": ["Sn", "Se", "Sn", "Se", "Sn", "Se", "Sn", "Se", "Sn", "Se", "Sn", "Se", "Sn", "Se", "Sn", "Se", "Sn", "Se", "Sn", "Se", "Sn", "Se", "Sn", "Se", "Sn", "Se", "Sn", "Se", "Sn", "Se", "Sn", "Se", "S", "W", "S", "S", "W", "S", "S", "W", "S", "S", "W", "S", "S", "W", "S", "S", "W", "S", "S", "W", "S", "S", "W", "S", "S", "W", "S", "S", "W", "S", "S", "W", "S", "S", "W", "S", "S", "W", "S", "S", "W", "S", "S", "W", "S", "S", "W", "S", "S", "W", "S"], "cell": [[8.372015, 0.0, 0.0], [-0.300706, 17.804346, 0.0], [0.0, 0.0, 23.391548]], "positions": [[8.355299, 0.179965, 9.939702], [2.070349, 2.075454, 9.702727], [2.034045, 2.399811, 7.016358], [-0.050368, 4.281565, 7.245149], [8.288662, 4.618292, 9.929933], [2.018826, 6.51383, 9.703214], [1.961535, 6.845087, 7.014409], [-0.124264, 8.726457, 7.241739], [8.201255, 9.059988, 9.927756], [1.921698, 10.950251, 9.718614], [1.883819, 11.294811, 7.026322], [-0.201802, 13.182626, 7.200108], [8.117288, 13.524936, 9.881518], [1.846521, 15.421954, 9.68402], [1.805702, 15.751933, 7.004797], [-0.279698, 17.632588, 7.254457], [4.149911, 0.177399, 9.916498], [6.260246, 2.06161, 9.705867], [6.21866, 2.396727, 7.018222], [4.136166, 4.278107, 7.240484], [4.095319, 4.609888, 9.931132], [6.188396, 6.498817, 9.710394], [6.146913, 6.842753, 7.020449], [4.059774, 8.730835, 7.213181], [4.034383, 9.063432, 9.895038], [6.127898, 10.972664, 9.680035], [6.071229, 11.298579, 7.0], [3.982125, 13.178609, 7.256068], [3.939573, 13.532974, 9.93669], [6.025585, 15.429855, 9.710543], [5.992947, 15.754103, 7.022178], [3.910097, 17.635641, 7.233193], [5.32886, 14.138875, 16.386656], [5.95868, 15.873865, 14.82126], [5.332456, 14.131941, 13.263297], [5.872765, 10.990691, 16.386002], [6.500933, 12.732437, 14.830162], [5.871844, 10.996959, 13.263821], [6.417432, 7.849504, 16.376439], [7.045321, 9.592831, 14.821393], [6.415672, 7.862093, 13.250678], [6.956709, 4.707144, 16.368839], [7.583748, 6.449256, 14.809567], [6.954835, 4.710987, 13.248124], [7.507276, 1.57057, 16.368916], [8.134196, 3.309341, 14.806197], [7.511761, 1.566287, 13.24719], [2.358241, 15.185381, 16.381777], [2.984774, 16.921029, 14.814618], [2.359471, 15.175934, 13.260727], [2.90605, 12.041813, 16.389545], [3.530989, 13.778772, 14.825104], [2.90075, 12.042681, 13.261245], [3.443013, 8.89663, 16.382795], [4.071688, 10.639477, 14.824806], [3.436192, 8.901439, 13.270034], [3.988596, 5.753024, 16.369835], [4.617139, 7.498896, 14.816937], [3.989035, 5.764265, 13.249647], [4.531537, 2.612757, 16.36669], [5.157014, 4.351765, 14.80642], [4.531046, 2.610121, 13.239885], [4.783721, 17.282717, 16.375549], [5.709219, 1.213348, 14.807428], [4.787517, 17.270286, 13.256631], [-0.069553, 13.090776, 16.391548], [0.557637, 14.827496, 14.824206], [-0.069865, 13.082947, 13.278379], [0.471455, 9.942874, 16.387274], [1.10514, 11.685826, 14.833123], [0.475222, 9.952221, 13.266358], [1.011222, 6.79701, 16.373841], [1.639345, 8.541888, 14.823416], [1.009035, 6.808109, 13.249417], [1.562639, 3.662721, 16.366118], [2.187308, 5.403489, 14.807008], [1.561991, 3.664149, 13.242017], [2.10949, 0.521822, 16.37027], [2.7336, 2.258472, 14.804582], [2.107937, 0.511422, 13.246342], [7.756339, 16.232594, 16.380106], [0.308978, 0.162669, 14.812336], [7.756101, 16.222232, 13.251841]]}}, "notes_on_the_results": {"warnings": ["One barrier is too near zero for this method to settle the type of alignment."]}, "run_times": ["r²SCAN+rVV10 relaxation of a free sheet in VASP, on 8×8 k-points (4 atoms): 1,652 s on 16 vCPUs (AMD EPYC).", "r²SCAN and HSE06 bands of a free sheet in VASP, on 12×10 k-points (4 atoms): 305 s on 16 vCPUs (AMD EPYC).", "r²SCAN bands of a free sheet with spin–orbit coupling in VASP, on 36×30 k-points (4 atoms): 1,364 s on 16 vCPUs (AMD EPYC).", "r²SCAN+rVV10 relaxation of a free sheet in VASP, on 10×10 k-points (3 atoms): 177 s on 16 vCPUs (AMD EPYC).", "r²SCAN and HSE06 bands of a free sheet in VASP, on 18×18 k-points (3 atoms): 328 s on 16 vCPUs (AMD EPYC).", "r²SCAN bands of a free sheet with spin–orbit coupling in VASP, on 36×36 k-points (3 atoms): 400 s on 16 vCPUs (AMD EPYC).", "r²SCAN+rVV10 search for the stack's spacing in VASP, on 3×2 k-points (83 atoms): 6,128 s on 60 vCPUs (AMD EPYC).", "r²SCAN+rVV10 relaxation of the stack in VASP, on 3×2 k-points, 2 runs (83 atoms): 1,160 to 2,802 s each on 60 vCPUs (AMD EPYC).", "r²SCAN+rVV10 energy and dipole of the stack in VASP, on 3×2 k-points (83 atoms): 3,077 s on 60 vCPUs (AMD EPYC).", "r²SCAN+rVV10 energy and dipole of the stack's lower sheet in VASP, on 3×2 k-points (32 atoms): 1,140 s on 60 vCPUs (AMD EPYC).", "r²SCAN+rVV10 energy and dipole of the stack's upper sheet in VASP, on 3×2 k-points (51 atoms): 4,956 s on 60 vCPUs (AMD EPYC)."]}